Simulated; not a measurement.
{"series": "Wurtzites with 9 Ti on cation sites and 3 cation vacancies, in a cell of 48 formula units, stress-free", "what_changes": "the host", "about": "These values are gathered from the members' own records, and the series may have further members that aren't given here. A pair of members is compared in the methods that have both. The methods disagree on it if two put it in opposite orders, each by more than any stated margin, and it's otherwise too close to tell if one is within that margin. Signs are counted likewise. A percentage is null where the mean size is within the margin. Agreement between methods doesn't show that they're right.", "quantities": [{"quantity": "the rock salt phase's energy over the wurtzite phase's, in meV per formula unit", "methods_and_checks": ["DFT, from structures that the learned potential PET-MAD proposed. Each semilocal functional has its own relaxations, and any other method is a single point on those of r²SCAN+rVV10. Rock salt's cations are always quasi-random. The nearest checks against measurements follow, for r²SCAN+rVV10. The dopant's share past which rock salt is lower than wurtzite, against where it first appears in films: 33% off on 4 values (mark 25%). This missed our marks. It's 49% against 35 to 40% in AlScN, 37% against 58% in ZnMgO, and 19% against 30% in AlCrN."], "members": [{"member": "GaN", "r²SCAN+rVV10": 480.3, "r²SCAN": 535.1, "PBEsol": 454.1, "LDA": 449.2, "HSE06": 548.4}, {"member": "Al0.75Sc0.25N", "note": "The wurtzite phase isn't kept in PBEsol and LDA.", "r²SCAN+rVV10": -25.6, "r²SCAN": 16.0, "HSE06": -5.2}, {"member": "Al0.67Sc0.33N", "note": "The wurtzite phase isn't kept in PBEsol and LDA.", "r²SCAN+rVV10": -52.0, "r²SCAN": -13.2, "HSE06": -25.7}], "agreement": {"margin": 2.0, "all methods": {"on_each_member's_sign": {"agree": 2, "disagree": 1}, "on_each_pair's_order": {"agree": 3, "disagree": 0}}, "r²SCAN against r²SCAN+rVV10": {"on_each_member's_sign": {"agree": 2, "disagree": 1}, "on_each_pair's_order": {"agree": 3, "disagree": 0}, "mean_difference": 45.1, "mean_absolute_difference_as_percent_of_the_mean_size": 24.2, "mean_absolute_difference_in_changes_between_members_as_percent_of_their_mean_size": 3.0}, "HSE06 against r²SCAN+rVV10": {"on_each_member's_sign": {"agree": 3, "disagree": 0}, "on_each_pair's_order": {"agree": 3, "disagree": 0}, "mean_difference": 38.3, "mean_absolute_difference_as_percent_of_the_mean_size": 20.6, "mean_absolute_difference_in_changes_between_members_as_percent_of_their_mean_size": 9.0}}}, {"quantity": "the wurtzite phase's gap, in eV", "methods_and_checks": ["DFT, from structures that the learned potential PET-MAD proposed. Each semilocal functional has its own relaxations, and any other method is a single point on those of r²SCAN+rVV10. The gap counts a defect's level. The nearest checks against measurements follow. The HSE06 gap, against AlScN, AlBN, AlYN and ZnMgO films: 12% off on 13 values (mark 10%); the changes are 39% off; 7 of 8 go the right way. This missed our marks."], "members": [{"member": "GaN", "r²SCAN+rVV10": 2.15, "r²SCAN": 2.14, "PBEsol": 1.72, "LDA": 1.85, "HSE06": 3.04}, {"member": "Al0.75Sc0.25N", "note": "The wurtzite phase isn't kept in PBEsol and LDA.", "r²SCAN+rVV10": 2.03, "r²SCAN": 2.07, "HSE06": 2.84}, {"member": "Al0.67Sc0.33N", "note": "The wurtzite phase isn't kept in PBEsol and LDA.", "r²SCAN+rVV10": 1.48, "r²SCAN": 1.59, "HSE06": 2.27}], "agreement": {"margin": 0.03, "all methods": {"on_each_member's_sign": {"agree": 3, "disagree": 0}, "on_each_pair's_order": {"agree": 3, "disagree": 0}}, "r²SCAN against r²SCAN+rVV10": {"on_each_member's_sign": {"agree": 3, "disagree": 0}, "on_each_pair's_order": {"agree": 3, "disagree": 0}, "mean_difference": 0.0467, "mean_absolute_difference_as_percent_of_the_mean_size": 2.8, "mean_absolute_difference_in_changes_between_members_as_percent_of_their_mean_size": 17.9}, "HSE06 against r²SCAN+rVV10": {"on_each_member's_sign": {"agree": 3, "disagree": 0}, "on_each_pair's_order": {"agree": 3, "disagree": 0}, "mean_difference": 0.83, "mean_absolute_difference_as_percent_of_the_mean_size": 44.0, "mean_absolute_difference_in_changes_between_members_as_percent_of_their_mean_size": 14.9}}}]}